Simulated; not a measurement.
{"material": "amorphous Sb₂₀Ge₅Se₅₈S₁₇", "family": "selector and phase-change alloys", "design": {"base": "Se", "second": "Sb", "second_percent": 20, "third": "Ge", "third_percent": 5, "fourth": "S", "fourth_percent": 17}, "nominal_atomic_percent": {"Ge": 5.0, "S": 17.0, "Sb": 20.0, "Se": 58.0}, "method": "One cell of this glass. A learned potential (a NEP) made a melt of about 100 atoms at 1400 K. The DFT code then cooled it on r²SCAN+rVV10's own forces, from 1200 to 300 K at 14 K/ps under 0.3 GPa, at Γ, with large-core PAW datasets, a cutoff of 300 eV, a smearing of 0.15 eV, steps of 7 fs and a loose convergence of the electrons. It then relaxed the atoms and the volume at 0 K, with its usual datasets. One cell's values scatter about the glass's. The load was chosen to bring six trial glasses near their measured densities when a learned potential cooled them. So fast a quench leaves more disorder than a real glass has, and the composition may really crystallise or unmix. The DFT code calculated the cells in r²SCAN+rVV10 at Γ, without spin. A cell counts as relaxed if no force is over 0.15 eV/Å. A learned potential proposes how the ions follow a strain or a field, and directions in which it slides are pinned. That can leave one cell's modulus a fifth too high. The moduli are Voigt's averages, an upper bound. Neighbours are counted within 0.4 Å of the sum of their covalent radii but not across four-membered rings, and their means are over the atoms. The mean bond length averages each kind of bond's median. The formation energy is from the elements' crystals, in the same build and at the same cutoff but on their own k-meshes, with no correction. The electrons' responses are plain r²SCAN's. ε∞ and the Born charges are by perturbation theory, on a shifted 2×2×2 mesh. The spectrum is the DFT code's, of independent electrons on a 2×2×2 mesh, with the empty bands raised by HSE06's shift. Tauc's line is fitted where α is 100,000 to 400,000 per cm. The index is at 1550 nm, from that spectrum alone. The index leaves out the defects' absorption, below the Tauc gap or under 0.25 eV in r²SCAN. From that cut up to the foot of the range of Tauc's fit, or to 0.2 eV above the cut if that is higher, ε₂ is capped by a curve of Tauc's form, (1 − cut/E)², which is scaled to meet the spectrum there, so that ε₂ falls to zero with no step. That shape is a choice. The cut, and the share of ε₂ that the cap keeps, are the whole glass's. A nearly gapless cell's index can be a fifth from the others'.", "check_against_measurements": "None of these values has been checked against measurements.", "atoms_in_the_cell": {"Ge": 5, "S": 17, "Sb": 20, "Se": 58}, "density_g_per_cm3": 4.368, "youngs_modulus_gpa": null, "mean_coordination": 2.34, "mean_bond_length_angstrom": 2.464, "formation_energy_ev_per_atom": -0.09, "static_dielectric_constant": 12.413, "refractive_index": 2.753, "tauc_gap_ev": 1.539, "bulk_modulus_gpa": null, "shear_modulus_gpa": null, "electronic_dielectric_constant": 7.76, "hse06_gap_between_levels_at_gamma_ev": 1.689, "failures": [], "structure_relaxed_by_dft": {"cubic_cell_side_angstrom": 14.442, "positions_angstrom": {"Ge": [[14.075, 1.917, 7.765], [11.177, 1.382, 1.365], [8.255, 0.446, 3.192], [3.763, 10.357, 3.644], [1.265, 6.562, 13.809]], "S": [[3.858, 14.281, 7.033], [10.096, 1.74, 3.298], [0.931, 12.053, 12.707], [4.039, 10.721, 9.241], [0.341, 13.263, 6.012], [4.711, 2.317, 13.88], [0.164, 6.096, 11.91], [5.647, 11.394, 8.193], [4.451, 9.8, 5.699], [2.077, 8.472, 12.977], [6.116, 11.004, 5.284], [8.063, 4.686, 4.154], [10.065, 1.191, 13.85], [11.192, 5.589, 3.833], [0.213, 6.566, 1.317], [6.473, 12.635, 11.561], [7.874, 14.42, 5.375]], "Sb": [[13.87, 10.296, 11.869], [6.074, 7.726, 2.07], [11.56, 8.972, 5.185], [12.102, 12.952, 3.757], [1.277, 13.271, 10.59], [4.923, 10.65, 11.64], [9.659, 5.611, 5.824], [2.883, 10.117, 0.239], [7.523, 2.827, 6.935], [5.365, 6.891, 6.559], [13.584, 2.785, 4.281], [1.467, 6.416, 7.448], [9.258, 6.016, 0.423], [5.043, 6.328, 13.217], [2.87, 0.712, 13.656], [6.649, 0.941, 14.402], [8.534, 8.908, 12.354], [9.807, 7.468, 8.898], [14.235, 10.196, 7.817], [12.614, 7.953, 1.567]], "Se": [[6.461, 1.752, 2.424], [13.24, 5.369, 4.661], [5.527, 9.783, 0.181], [3.905, 3.575, 10.932], [0.981, 2.236, 9.68], [11.983, 7.635, 7.417], [2.853, 12.553, 3.991], [9.445, 13.621, 8.344], [11.285, 11.234, 6.123], [3.997, 13.286, 0.6], [13.85, 11.081, 3.086], [8.421, 11.756, 10.977], [13.358, 10.368, 0.882], [3.7, 4.413, 8.781], [5.963, 4.569, 11.52], [3.523, 6.812, 9.073], [6.926, 1.889, 9.32], [8.877, 8.191, 5.329], [6.034, 10.66, 2.901], [12.685, 11.959, 10.19], [9.983, 0.105, 6.25], [4.679, 0.687, 5.157], [11.618, 13.42, 11.732], [2.489, 8.776, 2.484], [6.379, 5.347, 0.779], [10.0, 12.086, 12.747], [1.635, 12.002, 7.29], [8.442, 2.673, 13.534], [6.137, 5.754, 4.16], [8.686, 13.038, 1.771], [8.449, 6.303, 12.375], [7.129, 5.302, 7.746], [11.406, 7.383, 13.855], [1.077, 8.627, 6.164], [3.186, 5.736, 5.61], [1.208, 2.575, 2.766], [13.622, 4.143, 12.303], [9.072, 1.03, 9.756], [5.129, 2.842, 5.922], [0.06, 2.786, 0.665], [10.483, 9.22, 10.607], [1.04, 2.812, 6.114], [13.26, 14.145, 7.362], [3.602, 14.215, 11.378], [12.503, 13.917, 1.261], [14.308, 0.923, 11.287], [12.407, 3.481, 1.404], [8.299, 9.064, 7.439], [6.49, 8.814, 10.72], [0.927, 9.289, 9.973], [3.012, 5.086, 14.344], [8.597, 8.212, 1.687], [2.0, 12.821, 1.862], [5.524, 13.615, 8.317], [12.059, 4.765, 9.061], [9.776, 11.796, 3.497], [11.831, 2.735, 7.886], [11.539, 4.519, 11.344]]}}, "notes_on_the_results": {"why_null": "Values of youngs_modulus_gpa, bulk_modulus_gpa and shear_modulus_gpa that aren't known to be sound are left out."}, "run_times": ["melt and quench on a learned NEP in LAMMPS, and an anneal on PET-MAD-S 1.6, of which only 4 hot melts are used here, 6 runs (100 atoms): 952 to 996 s each on 4 vCPUs (Intel Xeon).", "r²SCAN+rVV10 dynamics in the DFT code, for one of a quench's four stages, 16 runs (100 atoms): 246 to 432 s each on one H100.", "r²SCAN+rVV10 relaxation, 4 runs (100 atoms): 270 to 1,082 s each on 8 vCPUs (Intel Xeon).", "r²SCAN optical spectrum and HSE06 levels in the DFT code, 4 runs (100 atoms): 169 to 264 s each on 16 vCPUs (AMD EPYC, Intel Xeon).", "r²SCAN+rVV10 elastic constants in the DFT code, with the ions' moves proposed by the learned potential PET-MAD-S 1.6, 4 runs (100 atoms): 230 to 481 s each on 16 vCPUs (AMD EPYC, Intel Xeon).", "r²SCAN response to a field in the DFT code, 4 runs (100 atoms): 21 to 36 s each on one H100.", "r²SCAN+rVV10 force constants in the DFT code, along moves proposed by the learned potential PET-MAD-S 1.6, 4 runs (100 atoms): 128 to 441 s each on 16 vCPUs (AMD EPYC, Intel Xeon)."]}